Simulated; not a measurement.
{"step": "SiH2Cl2* → SiHCl2* + H*", "covered_by": "F*, 16 in the cell, or 10.1 a nm²", "face": "MnP-type RhSi(011)", "about": "Part of a network of reactions for the thermal atomic layer deposition of RhSi on itself. The slab was cut from the crystal at rev-vdW-DF2's lattice (a = 5.570, b = 3.107, c = 6.393 Å), and is 7.0 Å thick, with its lowest 50% of atoms held and Si outermost. In rev-vdW-DF2 it had the lowest surface energy of 38 endings of 9 low-index faces that aren't polar, each in its smallest cell, at chemical potentials midway between those of the film's equilibria with its two neighbouring solids. In rev-vdW-DF2's tests of this slab with Cl, CO and an adatom, a finer k-mesh than the energies' moved an energy of adsorption by up to 0.02 eV (1.2%), and more held layers by 0.05 eV (3.8%), where the percentages are of those energies' mean size. The film is taken to be this form of the crystal, though it may grow in another, or be amorphous.", "method": "Plane-wave PAW DFT in our DFT code. rev-vdW-DF2 made the structures and vibrations, from starts that learned potentials proposed, and r²SCAN+rVV10, optB88-vdW and RPBE are single points on those structures. optB88-vdW is close kin to rev-vdW-DF2, so their agreement shows little. RPBE has no dispersion, so it binds large fragments too weakly, to the slab and to each other. A star marks what is adsorbed. Energies are electronic, with no zero-point energy unless they say so. PET-MAD ran with D3 dispersion. The slab is Rh48Si48, with its lowest 48 atoms held, in a cell of 1.58 nm² by 25 Å, with a dipole correction. Its k-mesh is 2×2 shifted for structures and 2×2 shifted for energies, which are extrapolated from a Gaussian smearing of 0.2 eV. Each energy had a search for lower electronic states. rev-vdW-DF2's also tested for a magnet, and the other methods have spin only where it found one. In a bond or a structure the slab's atoms are marked (s) and the layer's (l), and z is from the slab's highest atom under the layer alone. Atoms count as bonded within 1.22 times the sum of their covalent radii plus 0.1 Å, and hollows of different stacking aren't told apart. Wavenumbers are with the slab held still, so by the reduced mass the stretch of a bond to one of its atoms is too low, by up to about half where that atom is much the lighter. The layer is held still too, so the stretch of a heavy atom's bond to one of its light atoms can be several times too low. The layer's copies are spectators, and whatever the equation names is added to them. Every structure has that same count, which stay whole on the slab but are arranged anew, and its energy is taken against the layer alone, as its own search arranged it, which needn't be the lowest way. What is added can squeeze the spectators into the rest of a small cell, which can cost more than on a wide face at this coverage. Only a metal atom that is added, bare or in a complex, may bond to spectators, and not if one of its ligands is their like. Any other bond to one counts as another species, and so as another step. Whether such a layer would form, or last at a process's temperature, isn't tested here. Each reactant and product is at its lowest found, in a cell of its own with the whole layer. But SiH2Cl2* was sought by landing the free molecule, so a lower form may lie behind a barrier. A path may pass through such a form, and the values still count from the given one.", "the_layer_alone_in_rev-vdW-DF2": {"copies_by_their_bonds": {"F to 1 Si": 13, "F to 1 Rh and 1 Si": 3}, "it_rebuilds_the_face": "It moves atoms of the slab by up to about 1.8 Å."}, "search": "The learned potential PET-MAD began 18 scans and 40 guesses with the bonds half made, tried tops in 80 further arrangements of the spectators, and refined the lowest. DFT tried 2 of its lowest paths, and a lower one may exist. Moves between sites, of the spectators too, are taken to be faster than the step.", "known_errors": ["Against 15 barriers of small molecules on Ru, Rh, Ir and NiAl, derived from measurements (three are those of functionals that match molecular beams, one of them RPBE), the mean absolute error was 0.41 eV (46% of the mean size) in rev-vdW-DF2, 0.50 (55%) in r²SCAN+rVV10, 0.35 (39%) in optB88-vdW and 0.16 (18%) in RPBE. On average rev-vdW-DF2 put the 7 from the gas 0.56 eV (77%) too low, the 5 splittings on the surface 0.29 eV (31%) too low and the 3 recombinations 0.28 eV (22%) too high. In rev-vdW-DF2, 29 differences between them of over 0.2 eV (0.87 on average) were 58% off, and 86% had the right sign. So rev-vdW-DF2 missed our pass mark (0.2 eV and 25%, with differences under 50% off and 85% right in sign). RPBE met it. Trends between faces are barely tested. No measured case had a halogen, a precursor or a large ligand, or was on Mo or a silicide.", "That check is of clean faces. Among spectators only two values were checked, water's binding among O on Ru and CO's barrier to burning among O on Rh (with 0.44 of a layer, against the measured 0.5), and the mean absolute error was 0.18 eV (20% of the mean size) in rev-vdW-DF2, 0.33 (37%) in r²SCAN+rVV10, 0.18 (21%) in optB88-vdW and 0.27 (30%) in RPBE. These are too few for a pass.", "A lower arrangement may exist. A fragment that is no step's reactant has seldom had such a start.", "Of 161 random states and tops on covered faces, a search twice as long from another seed found one lower by over 0.1 eV for 29 (18%), by 1.12 eV at most, and only a higher one for 25. It found one for 1 of the 2 that had none.", "In 14 random cases with no spin in the narrower cells, VASP's r²SCAN+rVV10 gave the saddles' heights over their two ends within 0.008 eV of this program's on average (1.0% of their mean size), and 0.04 eV at worst."], "outcome": "The top is a saddle that was converged on DFT's forces, with a negative curvature along its mode. DFT relaxations from its two sides gave the structures before and after it. Those could stop at 0.05 eV/Å, so either may be a shelf and no true minimum.", "top_above_the_reactants_eV": {"covered": {"rev-vdW-DF2": 0.11, "r²SCAN+rVV10": 0.02, "RPBE": 0.52}, "clean": {"rev-vdW-DF2": -0.01, "r²SCAN+rVV10": -0.02, "optB88-vdW": 0.06, "RPBE": 0.04}}, "top_above_the_free_molecule_eV": {"covered": {"rev-vdW-DF2": -0.32, "r²SCAN+rVV10": -0.49, "optB88-vdW": -0.42, "RPBE": 0.87, "range": "1.36 eV, 259% of their mean size (0.17 eV without RPBE)", "signs": "differ, but only by RPBE's"}, "clean": {"rev-vdW-DF2": -0.48, "r²SCAN+rVV10": -0.54, "optB88-vdW": -0.48, "RPBE": 0.26}}, "top_above_the_products_eV": {"covered": {"rev-vdW-DF2": 1.22, "r²SCAN+rVV10": 1.36, "optB88-vdW": 0.99, "RPBE": 0.84, "range": "0.52 eV, 47% of their mean size (0.37 eV without RPBE)"}, "clean": {"rev-vdW-DF2": 1.26, "r²SCAN+rVV10": 1.39, "optB88-vdW": 1.2, "RPBE": 1.07}}, "reaction_energy_eV": {"covered": {"r²SCAN+rVV10": -1.34, "optB88-vdW": -0.87, "RPBE": -0.32, "signs": "agree"}, "clean": {"rev-vdW-DF2": -1.27, "r²SCAN+rVV10": -1.41, "optB88-vdW": -1.14, "RPBE": -1.03}}, "rise_of_the_top_from_the_clean_face_eV": {"rev-vdW-DF2": 0.16, "r²SCAN+rVV10": 0.05, "optB88-vdW": 0.07, "RPBE": 0.61, "range": "0.56 eV, 252% of their mean size (0.11 eV without RPBE)", "signs": "agree"}, "rates": {"about": "By transition-state theory, at kT/h over the highest in free energy of the top and the two sides, with no tunnelling, diffusion or count of equivalent paths. Where two fragments meet, a constant is per site, and is to be multiplied by both coverages. The adsorbate's atoms vibrate harmonically on a rigid slab, with imaginary modes and those under 50 cm⁻¹ raised to that, which understates the entropy of what is loosely bound. They leave out the layer's own vibrations and the entropy of its arrangements.", "°C": [200, 300, 400], "forward": {"rev-vdW-DF2_zero_point_change_to_the_top_eV": -0.01, "rev-vdW-DF2_prefactor_over_the_top_at_300_°C_per_s": "4.8e+11", "log10_rate_constant_per_s": {"rev-vdW-DF2": [10.6, 10.8, 10.9], "r²SCAN+rVV10": [11.6, 11.6, 11.6], "optB88-vdW": [10.4, 10.7, 10.8], "RPBE": [6.3, 7.2, 7.9], "range": [5.3, 4.4, 3.7], "range_without_RPBE": [1.2, 0.9, 0.8]}}, "backward": {"rev-vdW-DF2_zero_point_change_to_the_top_eV": 0.03, "rev-vdW-DF2_prefactor_over_the_top_at_300_°C_per_s": "9.6e+12", "log10_rate_constant_per_s": {"rev-vdW-DF2": [-0.4, 2.0, 3.6], "r²SCAN+rVV10": [-1.9, 0.7, 2.5], "optB88-vdW": [2.0, 3.9, 5.3], "RPBE": [3.7, 5.3, 6.5], "range": [5.6, 4.6, 4.0], "range_without_RPBE": [3.9, 3.2, 2.8]}}, "from_the_gas": {"about": "Of an ideal gas that is trapped at every collision, and then either leaves or takes this step, on 15 sites a nm². It assumes a free way to where the path begins, which may be a ready hole in the layer, so the real chance may be orders of magnitude lower.", "collisions_per_site_and_s_at_10_Pa": [8000.0, 7300.0, 6700.0], "log10_chance_per_collision_if_the_way_in_is_free": {"rev-vdW-DF2": [-1.5, -2.0, -2.2], "r²SCAN+rVV10": [-0.2, -0.6, -1.0], "optB88-vdW": [-0.6, -1.1, -1.5], "RPBE": [-14.2, -12.4, -11.1], "range": [14.0, 11.8, 10.1], "range_without_RPBE": [1.3, 1.4, 1.2]}}}, "in_rev-vdW-DF2": {"apart": {"SiH2Cl2*": "no bond to the slab", "SiHCl2*": "Si to 2 Rh; H to 1 Rh; Cl to 1 Rh", "H*": "H to 2 Rh"}, "along_the_path": {"before": {"eV_against_the_top_on_the_structures_mesh": -0.18, "parting_Si2–H3_Å": 1.57, "bonded": "H to 1 Rh"}, "top": {"eV_against_the_top_on_the_structures_mesh": 0.0, "parting_Si2–H3_Å": 1.73, "bonded": "Si to 1 Rh; H to 1 Rh"}, "after": {"eV_against_the_top_on_the_structures_mesh": -0.17, "parting_Si2–H3_Å": 2.3, "bonded": "Si to 1 Rh; H to 2 Rh"}}, "at_the_top": {"bonds_to_the_slab_Å": {"Si2–Rh(s)": [2.72], "H3–Rh(s)": [1.7]}, "own_bonds_Å": {"Cl1–Si2": 2.04, "Si2–H3": 1.73, "Si2–H4": 1.47, "Si2–Cl5": 2.04}, "bader_charge_e": 0.17, "bader_charges_e": {"Cl1": -0.7, "Si2": 2.52, "H3": -0.39, "H4": -0.57, "Cl5": -0.69}, "work_function_eV": {"the_layer_alone": 6.85, "with_it": 6.64}, "wavenumbers_cm-1": "69i 39 87 97 111 166 206 475 509 586 683 814 846 1565 2281", "to_the_nearest_spectators_Å": ["Cl5–F(l) 2.94", "Cl1–F(l) 3.01", "Cl1–F(l) 3.03"], "structure_Å": "Cl1 0.00 0.00 1.53; Si2 0.45 1.95 1.15; H3 1.34 1.81 -0.33; H4 -0.69 2.77 1.57; Cl5 2.04 2.62 2.24; Rh(s) 0.33 2.48 -1.52; F(l) 4.37 1.54 0.82; F(l) -1.32 -2.46 0.40; F(l) 2.73 -0.90 0.57"}}, "notes": ["The two faces' tops are bound in unlike ways, so their difference includes a change of path.", "In RPBE the reactant lies above the free molecule at this structure, so barriers and rates from that state mean little there."], "doubts": ["The barrier to getting through the layer from the gas has no estimate here, and may be what limits this step.", "Some of these results are doubtful; see the notes after them."], "notes_on_the_results": {"doubts": ["SiH2Cl2*, with the layer, moves an atom of the slab by about 1.7 Å, so it doesn't simply lie on the face as that was cut.", "In rev-vdW-DF2 2 of 5 starts of SiH2Cl2* on the clean face didn't stay as they were. The lowest of those became SiHCl* + Cl* + H*, 1.36 eV below the given state, which may be short-lived.", "SiHCl2*, with the layer, moves an atom of the slab by about 1.64 Å, so it doesn't simply lie on the face as that was cut.", "In rev-vdW-DF2 4 of 5 starts of SiHCl2* on the clean face didn't stay as they were. The lowest of those became SiHCl* + Cl*, 0.38 eV below the given state, which may be short-lived.", "H*, with the layer, moves an atom of the slab by about 1.73 Å, so it doesn't simply lie on the face as that was cut.", "The top, with the layer, moves an atom of the slab by about 1.78 Å, so it doesn't simply lie on the face as that was cut.", "The top is taken against the reactant's rearranged layer too."]}, "run_times": ["a search for a fragment's layers with the learned potential PET-MAD (128 atoms): 7,575 s on 16 vCPUs (AMD EPYC).", "anneals by molecular dynamics, and relaxations with a learned potential, and not DFT (112 atoms): 118 s on one shared H100.", "relaxations with a learned potential, and not DFT (112 atoms): 3 s on one shared H100.", "rev-vdW-DF2 relaxation of a slab in our DFT code, 5 runs (112 atoms): 119 to 362 s each on 16 vCPUs (AMD EPYC, Intel Xeon).", "rev-vdW-DF2 single point on a slab in our DFT code, with a search for lower electronic states, 6 runs (112 to 117 atoms): 35 to 726 s each on 16 vCPUs (AMD EPYC, Intel Xeon).", "a search for a fragment's poses with the learned potential PET-MAD (101 atoms): 708 s on 16 vCPUs (AMD EPYC).", "a search for a step's saddles with the learned potential PET-MAD, 2 runs (101 to 117 atoms): 1,481 to 2,195 s each on 16 vCPUs (Intel Xeon).", "a search for a fragment's poses among spectators with the learned potential PET-MAD (117 atoms): 940 s on 16 vCPUs (Intel Xeon).", "rev-vdW-DF2 search for a saddle and its ends in our DFT code, with the learned potential PET-MAD choosing the steps (117 atoms): 718 s on 16 vCPUs (AMD EPYC).", "r²SCAN+rVV10 single point on a slab in our DFT code, with a search for lower electronic states, 3 runs (112 to 117 atoms): 154 to 341 s each on 16 vCPUs (AMD EPYC, Intel Xeon).", "optB88-vdW single point on a slab in our DFT code, with a search for lower electronic states, 3 runs (112 to 117 atoms): 81 to 143 s each on 16 vCPUs (Intel Xeon).", "RPBE single point on a slab in our DFT code, with a search for lower electronic states, 3 runs (112 to 117 atoms): 31 to 38 s each on 16 vCPUs (AMD EPYC).", "rev-vdW-DF2 force constants of an adsorbate by finite differences in our DFT code (117 atoms): 727 s on 16 vCPUs (AMD EPYC)."]}